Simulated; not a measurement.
{"formula": "Pd3Bi2Sb", "space_group": "Cmcm", "property": "plasma frequency and Fermi velocity", "method": {"name": "r²SCAN", "program": "The DFT code and BoltzTraP2 26.3.1", "known_error": "In our tests on 28 metals, its plasma frequencies missed the measured ones by 13% in the median and were mostly too high, most of all in the magnets Fe and FeSn, at 1.7 and 2.6 times the measured."}, "notes": ["BoltzTraP2 interpolated the bands from 2392 irreducible k-points. The sums over the Fermi surface are at 300 K, without spin–orbit coupling. The plasma frequency is Drude's, unscreened. All electrons are taken to have one mean free path λ, which isn't calculated. Correlations that make electrons heavier are left out."], "values": {"plasma_frequency_eV": 5.66, "rms_fermi_velocity_1e5_m_per_s": 8.0, "resistivity_times_mean_free_path_1e-16_ohm_m2": 13.1, "lowest_plasma_frequency_eV": 5.52, "highest_plasma_frequency_eV": 5.83, "resistivity_times_mean_free_path_along_best_axis_1e-16_ohm_m2": 11.9, "resistivity_times_mean_free_path_along_worst_axis_1e-16_ohm_m2": 13.9}, "structure": {"cell": {"a": 12.512, "b": 7.335, "c": 5.737}, "sites": [["Pd", "4a", 0, 0, 0], ["Pd", "8e", 0.3479, 0, 0], ["Bi", "8g", 0.1724, 0.1645, 0.25], ["Sb", "4c", 0, 0.6806, 0.25]], "relaxed_in": "r²SCAN", "starting_structure": "a calculated one from the Alexandria database"}, "ground_state": {"method": "r²SCAN", "program": "dft", "energy_above_hull_meV_per_atom": 0, "magnetic_order": "none"}, "notes_on_the_results": {"notes": ["The plasma frequency is 5.83 eV along c, 5.63 along b and 5.52 along a, with a root mean square of 5.66. On their own k-mesh, these sums have 0.42 states per eV and atom at the Fermi level.", "The resistivity times λ is 11.9 × 10⁻¹⁶ Ω m² along c, 13.6 along b and 13.9 along a, with a harmonic mean of 13.1."]}, "run_times": {"this_property": ["r²SCAN single point with band energies, 11 runs (12 atoms, 160 k-points): from 16 s (bands at 58 k-points) to 50 s (bands at 930 k-points) on 16 vCPUs (AMD EPYC), summing to 6.3 min.", "BoltzTraP2, band interpolation and Boltzmann transport, 5 runs (12 atoms, 8 bands): from 6 s (58 irreducible k-points) to 41 s (2,392 irreducible k-points) on 4 vCPUs (AMD EPYC), summing to 71 s.", "Together these used 1.8 vCPU-hours."]}}